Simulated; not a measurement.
{"material": "amorphous SiO₂/largely crystalline HfO₂ with an oxide layer of 50% Tm and 50% Y", "family": "dipole layers between amorphous silica and largely crystalline hafnia", "design": {"dopant": "Y", "codopant": "Tm", "share": 50}, "added_cations_1e14_per_cm2": {"Tm": 3.63, "Y": 3.63}, "method": "Learned potentials made this structure. NEP89 quenched the two films, and PET-MAD relaxed them, and then, with every mass set to 25 u, melted the middle of the stack at 5000 K, held it at 3200 K for 4.5 ps, cooled it to 1400 K in 9 ps and then to 100 K, and relaxed it. r²SCAN in our DFT code at 500 eV (PAW, Γ point, dipole correction) then relaxed it for up to 12 steps, towards 0.12 eV/Å. Atoms tagged 0 stayed where the potentials put them, and those tagged 2 moved as one body. The undoped stacks' and crystalline oxides' values were calculated beforehand in our DFT code, with the same PAW files. A threshold shift is the vacuum step of a blank, which is the same stack with a layer of HfO₂, less this stack's. The learned potential is poor for open 4f shells, so it melted Lu in place of Tm, and only the DFT relaxation tells the two apart. There Tm is trivalent, with its 4f electrons held in the core, so their levels are left out of the gap.", "check_against_measurements": "This method missed its check: for six elements, differences between mean shifts were 0.32 V off, where 0.25 was allowed and predicting no change gives 0.44. That supports a large change's direction, and not its size. The other quantities are unchecked. No measured shift was compared for Tm. Measured with Y alone, in other stacks: −0.14 V for 0.1 nm of its oxide, and −0.22 V for 0.7 nm (Zheng et al., IEEE Transactions on Electron Devices, 2022).", "limits": "There is no silicon channel, gate metal or fixed charge, and the layer was put at the interface by hand. The potentials have no explicit long-range electrostatics. PET-MAD's energies favour large dipoles more than r²SCAN's do, so it probably exaggerates differences between layers. The slab's free faces can set its gap. The melt's height is fixed by an assumed volume for each oxide, which the added thickness mostly repeats.", "note": "This is one small glass. Its step scatters from glass to glass by 0.6 to 1.2 V, depending on the layer, so only the mean of many is a prediction. A state's shares are as our DFT code divides it among the atoms, and another division would give other shares.", "caution": "Some of these results are doubtful; see the notes after them.", "zero_of_the_shifts": "The blank only adds HfO₂ to HfO₂, which should shift nothing, yet its vacuum step lies 0.26 ± 0.05 V from that of the stack with no layer, for an unknown cause. So the zero of these shifts is unsure by about that much, and those from the blank were mostly more negative than the measured ones.", "threshold_shift_of_all_cells_V": {"mean": -0.305, "standard_error": 0.077, "cells": 127, "mean_from_the_stack_with_no_layer": -0.043}, "r2SCAN": {"vacuum_step_hafnia_less_silica_eV": -1.303, "slab_gap_eV": 4.078, "highest_filled_state_shares": {"Si": 0.0, "O": 0.93, "Hf": 0.07, "Y": 0.0, "Tm": 0.0}, "lowest_empty_state_shares": {"Si": 0.0, "O": 0.4, "Hf": 0.6, "Y": 0.0, "Tm": 0.0}, "threshold_shift_V": -1.002, "largest_force_left_eV_per_angstrom": 0.068, "dopants": {"Tm": {"effective_coordination_number": 5.36, "oxygen_bond_angstrom": 2.202, "share_of_its_oxygens_on_Si": 0.71, "share_of_its_oxygens_on_Hf": 0.33}, "Y": {"effective_coordination_number": 5.84, "oxygen_bond_angstrom": 2.284, "share_of_its_oxygens_on_Si": 0.55, "share_of_its_oxygens_on_Hf": 0.55}}, "Si_O_Si_bridges": 40, "oxygens_on_one_Si": 17, "O_O_bonds": 0}, "structure_from_the_learned_potentials": {"cell_angstrom": [10.5, 10.5, 29.0], "elements": "Si O Si Si Si O O Si O O Si O O O O O Si O Si O O O O Si O Si Si O O O O Si O O O Si Si Si O O O Si Si Si Si O Si O O O O O O Si O O Si O O O O O O O O O Si O O Si O O Hf Hf O O O O Hf O Hf O O O O O O O Hf O O O O Hf Hf O O O Hf Hf O O Hf Hf O O O Hf O O O O O O O Hf Hf O Hf O O O O O O O O Hf O Hf O Hf Hf O O Hf O Hf O Hf O Hf Hf O O O O O Y O Y O Y Tm Tm O O O O Y Tm O Tm O", "tags": "00010100000110000111010101100011010000111011011010101100001101001110101121222121112211121121222212212221221122112221221111221112121121122122111111111111111111111111", "positions_angstrom": [[4.517, 4.554, 6.074], [3.075, 4.313, 6.767], [4.161, 9.939, 6.091], [8.474, 7.283, 12.094], [8.043, 7.101, 6.157], [4.389, 0.432, 10.122], [4.951, 3.144, 5.417], [3.866, 0.668, 8.572], [1.1, 3.578, 8.434], [8.564, 9.489, 8.522], [5.426, 1.963, 6.434], [9.623, 0.119, 10.729], [9.639, 0.09, 13.386], [9.339, 2.092, 8.162], [1.422, 2.11, 6.327], [8.844, 5.83, 5.56], [1.598, 0.598, 6.907], [5.491, 7.764, 13.914], [5.448, 10.098, 11.134], [8.725, 8.214, 10.813], [9.036, 8.365, 6.219], [6.265, 4.067, 11.43], [6.899, 2.22, 7.0], [7.447, 1.745, 14.694], [2.257, 0.732, 8.386], [5.87, 5.651, 11.075], [8.446, 9.661, 10.128], [7.51, 6.721, 7.654], [4.508, 1.939, 7.788], [8.569, 0.456, 6.265], [10.235, 3.855, 13.324], [0.118, 5.447, 13.713], [5.689, 4.797, 7.181], [1.144, 6.455, 12.878], [2.621, 10.382, 5.872], [6.006, 6.187, 7.953], [9.541, 4.578, 6.276], [8.461, 1.982, 6.781], [4.595, 6.114, 11.952], [5.724, 5.913, 9.511], [9.41, 5.962, 12.342], [9.264, 9.726, 7.055], [5.977, 3.539, 13.022], [1.504, 7.988, 13.09], [1.624, 3.633, 6.881], [3.615, 4.076, 15.911], [0.056, 10.394, 12.047], [5.227, 0.574, 5.619], [7.158, 6.411, 11.658], [0.638, 4.596, 6.016], [2.115, 2.544, 14.446], [5.017, 7.252, 7.232], [0.746, 8.922, 11.992], [4.592, 7.646, 12.554], [9.304, 4.631, 7.909], [4.519, 5.859, 5.083], [5.155, 7.275, 5.606], [0.322, 10.137, 7.1], [8.321, 8.028, 13.508], [5.116, 8.5, 11.248], [6.736, 7.377, 5.222], [4.248, 0.108, 19.715], [4.384, 8.617, 5.184], [4.37, 9.854, 7.731], [9.558, 5.93, 14.902], [9.645, 3.547, 10.325], [2.113, 3.796, 15.447], [8.979, 3.137, 5.759], [3.104, 8.179, 12.906], [10.008, 3.449, 8.794], [5.171, 0.13, 12.634], [1.196, 1.025, 12.314], [3.634, 2.936, 22.397], [1.605, 7.755, 19.16], [8.877, 1.525, 21.912], [3.636, 1.563, 23.871], [1.887, 4.053, 22.095], [3.491, 5.138, 20.776], [0.135, 2.939, 22.392], [7.093, 2.966, 20.386], [5.546, 1.686, 19.895], [7.157, 0.48, 19.425], [5.383, 1.525, 21.911], [3.632, 6.823, 23.842], [2.012, 2.257, 18.56], [0.106, 8.439, 20.195], [5.725, 2.415, 18.074], [1.889, 9.31, 22.083], [4.999, 5.98, 19.871], [6.973, 5.453, 19.636], [7.135, 4.384, 23.915], [3.843, 8.51, 16.524], [3.631, 4.381, 23.917], [0.138, 8.193, 22.363], [5.383, 5.531, 23.481], [8.883, 4.05, 22.1], [6.387, 2.406, 15.738], [3.64, 9.619, 23.901], [8.887, 0.269, 23.489], [7.24, 1.113, 17.382], [5.382, 4.051, 22.105], [0.137, 4.384, 23.91], [7.137, 8.19, 22.367], [2.236, 4.13, 19.666], [0.134, 6.823, 23.835], [5.38, 6.778, 21.889], [1.553, 5.773, 18.724], [7.566, 6.887, 18.164], [5.392, 9.308, 22.086], [1.887, 6.783, 21.885], [2.345, 9.679, 18.353], [0.92, 3.527, 16.563], [7.132, 1.565, 23.872], [0.139, 9.621, 23.901], [0.136, 1.564, 23.862], [8.978, 9.951, 19.657], [3.639, 8.191, 22.365], [7.132, 6.824, 23.844], [5.313, 4.021, 16.871], [3.542, 7.842, 19.949], [6.57, 5.542, 16.693], [4.286, 4.704, 18.451], [8.879, 6.78, 21.886], [7.141, 9.62, 23.906], [0.147, 3.61, 20.165], [5.606, 7.436, 18.524], [0.235, 0.56, 19.595], [1.886, 5.531, 23.474], [5.766, 10.196, 17.198], [7.132, 2.937, 22.398], [0.596, 0.346, 15.953], [4.489, 9.081, 18.349], [8.884, 5.531, 23.476], [0.92, 7.866, 17.207], [7.96, 8.273, 19.565], [5.39, 0.269, 23.49], [1.89, 1.527, 21.91], [8.661, 4.064, 19.624], [8.887, 9.308, 22.084], [1.89, 0.269, 23.487], [8.915, 10.399, 17.622], [2.27, 0.833, 19.843], [2.015, 9.383, 16.139], [9.15, 5.555, 18.262], [7.211, 0.136, 14.969], [6.965, 10.225, 10.533], [1.02, 8.504, 14.568], [3.618, 2.539, 20.343], [3.295, 1.236, 13.092], [8.88, 1.946, 15.423], [0.026, 1.744, 17.641], [7.277, 2.402, 13.177], [9.203, 9.38, 15.248], [7.317, 6.471, 14.843], [8.61, 4.058, 11.937], [6.58, 4.717, 13.909], [4.55, 2.948, 13.159], [3.293, 10.455, 14.877], [8.583, 2.674, 18.183], [0.26, 5.763, 16.795], [5.207, 9.59, 15.09], [1.446, 5.162, 14.838], [0.153, 1.863, 14.185], [8.017, 7.845, 16.391]]}, "structure_after_r2SCAN": {"cell_angstrom": [10.5, 10.5, 29.0], "elements": "Si O Si Si Si O O Si O O Si O O O O O Si O Si O O O O Si O Si Si O O O O Si O O O Si Si Si O O O Si Si Si Si O Si O O O O O O Si O O Si O O O O O O O O O Si O O Si O O Hf Hf O O O O Hf O Hf O O O O O O O Hf O O O O Hf Hf O O O Hf Hf O O Hf Hf O O O Hf O O O O O O O Hf Hf O Hf O O O O O O O O Hf O Hf O Hf Hf O O Hf O Hf O Hf O Hf Hf O O O O O Y O Y O Y Tm Tm O O O O Y Tm O Tm O", "tags": "00010100000110000111010101100011010000111011011010101100001101001110101121222121112211121121222212212221221122112221221111221112121121122122111111111111111111111111", "positions_angstrom": [[4.517, 4.554, 6.074], [3.075, 4.313, 6.767], [4.161, 9.939, 6.091], [8.414, 7.512, 12.036], [8.043, 7.101, 6.157], [4.367, 0.533, 10.129], [4.951, 3.144, 5.417], [3.866, 0.668, 8.572], [1.1, 3.578, 8.434], [8.564, 9.489, 8.522], [5.426, 1.963, 6.434], [9.609, 0.355, 10.608], [9.642, 0.357, 13.265], [9.339, 2.092, 8.162], [1.422, 2.11, 6.327], [8.844, 5.83, 5.56], [1.598, 0.598, 6.907], [5.475, 7.955, 13.861], [5.458, 10.245, 11.132], [8.779, 8.43, 10.794], [9.036, 8.365, 6.219], [6.271, 4.275, 11.343], [6.899, 2.22, 7.0], [7.447, 2.001, 14.562], [2.257, 0.732, 8.386], [5.824, 5.843, 11.058], [8.448, 9.844, 10.091], [7.51, 6.721, 7.654], [4.508, 1.939, 7.788], [8.569, 0.456, 6.265], [10.224, 4.139, 13.233], [0.069, 5.744, 13.568], [5.689, 4.797, 7.181], [1.044, 6.765, 12.684], [2.621, 10.382, 5.872], [6.006, 6.187, 7.953], [9.541, 4.578, 6.276], [8.461, 1.982, 6.781], [4.539, 6.279, 11.932], [5.648, 6.024, 9.493], [9.328, 6.182, 12.245], [9.264, 9.726, 7.055], [5.992, 3.738, 12.924], [1.478, 8.267, 12.967], [1.624, 3.633, 6.881], [3.583, 4.43, 15.709], [0.058, 10.688, 11.925], [5.227, 0.574, 5.619], [7.074, 6.694, 11.581], [0.638, 4.596, 6.016], [2.13, 2.899, 14.2], [5.017, 7.252, 7.232], [0.842, 9.263, 11.854], [4.562, 7.811, 12.522], [9.304, 4.631, 7.909], [4.519, 5.859, 5.083], [5.155, 7.275, 5.606], [0.322, 10.137, 7.1], [8.268, 8.283, 13.428], [5.102, 8.66, 11.222], [6.736, 7.377, 5.222], [4.16, 0.411, 19.515], [4.384, 8.617, 5.184], [4.37, 9.854, 7.731], [9.516, 6.22, 14.764], [9.667, 3.571, 10.323], [2.093, 4.13, 15.226], [8.979, 3.137, 5.759], [3.096, 8.376, 12.891], [10.008, 3.449, 8.794], [5.176, 0.298, 12.624], [1.153, 1.36, 12.157], [3.547, 3.243, 22.187], [1.52, 8.071, 18.969], [8.79, 1.832, 21.702], [3.549, 1.871, 23.662], [1.8, 4.361, 21.885], [3.397, 5.458, 20.584], [0.048, 3.247, 22.183], [6.991, 3.272, 20.18], [5.453, 1.986, 19.69], [7.073, 0.785, 19.254], [5.296, 1.833, 21.701], [3.545, 7.131, 23.633], [1.935, 2.562, 18.358], [0.016, 8.745, 19.993], [5.619, 2.681, 17.863], [1.802, 9.618, 21.873], [4.916, 6.282, 19.68], [6.894, 5.759, 19.486], [7.048, 4.692, 23.706], [3.769, 8.804, 16.344], [3.544, 4.689, 23.708], [0.051, 8.501, 22.154], [5.296, 5.839, 23.271], [8.796, 4.358, 21.891], [6.342, 2.679, 15.545], [3.554, 9.927, 23.692], [8.801, 0.577, 23.279], [7.168, 1.382, 17.208], [5.296, 4.359, 21.896], [0.05, 4.691, 23.7], [7.05, 8.498, 22.158], [2.166, 4.445, 19.466], [0.047, 7.131, 23.625], [5.293, 7.086, 21.679], [1.5, 6.09, 18.523], [7.505, 7.193, 18.036], [5.305, 9.616, 21.876], [1.8, 7.091, 21.675], [2.269, 9.983, 18.162], [0.877, 3.799, 16.303], [7.045, 1.873, 23.663], [0.052, 9.929, 23.692], [0.05, 1.872, 23.653], [8.895, 10.273, 19.496], [3.552, 8.499, 22.155], [7.045, 7.131, 23.634], [5.253, 4.303, 16.699], [3.46, 8.148, 19.76], [6.526, 5.804, 16.572], [4.221, 4.99, 18.27], [8.792, 7.088, 21.676], [7.054, 9.928, 23.697], [0.065, 3.914, 19.944], [5.536, 7.737, 18.338], [0.158, 0.868, 19.417], [1.799, 5.839, 23.264], [5.684, 10.483, 17.018], [7.045, 3.245, 22.188], [0.554, 0.659, 15.813], [4.412, 9.375, 18.163], [8.797, 5.839, 23.266], [0.808, 8.19, 17.037], [7.862, 8.597, 19.424], [5.303, 0.577, 23.28], [1.804, 1.835, 21.7], [8.57, 4.371, 19.438], [8.8, 9.616, 21.874], [1.803, 0.577, 23.278], [8.851, 10.7, 17.459], [2.186, 1.141, 19.637], [1.956, 9.696, 15.978], [9.088, 5.859, 18.103], [7.214, 0.405, 14.883], [6.959, 10.393, 10.496], [0.957, 8.775, 14.43], [3.538, 2.856, 20.138], [3.262, 1.507, 12.898], [8.861, 2.263, 15.286], [-0.065, 2.075, 17.471], [7.282, 2.6, 13.028], [9.184, 9.63, 15.145], [7.277, 6.717, 14.739], [8.594, 4.242, 11.861], [6.61, 4.927, 13.783], [4.567, 3.155, 13.033], [3.213, 10.758, 14.7], [8.485, 2.979, 18.005], [0.199, 6.07, 16.635], [5.146, 9.882, 14.912], [1.429, 5.521, 14.664], [0.167, 2.142, 14.088], [7.989, 8.112, 16.279]]}, "notes_on_the_results": {"known_limit": "Where our DFT code holds a lanthanide's 4f shell in the core, it uses pslibrary's PAW files with an added f projector. That projector was set by agreement with VASP, so a repeat in VASP isn't wholly independent. "}, "run_times": ["melt and quench of 2 cells with the learned potential PET-MAD, 64 runs (164 atoms): 2,358 to 5,002 s each on 4 vCPUs (AMD EPYC, Intel Xeon).", "r²SCAN relaxation in our DFT code, 128 runs (164 atoms): 153 to 1,364 s each on 16 vCPUs (AMD EPYC, Intel Xeon).", "HSE06 single point in our DFT code, 4 runs (164 atoms): 832 to 1,126 s each on 16 vCPUs (AMD EPYC, Intel Xeon)."]}